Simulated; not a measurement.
{"formula": "YRu4Sn6", "space_group": "I-42m", "property": "electron–phonon coupling and superconductivity", "method": {"name": "Harmonic phonons and their coupling to the electrons by linear response in PBEsol, with spin–orbit coupling, and then the isotropic Eliashberg equations, with an assumed μ* of 0.13, the conventional value (arXiv:cond-mat/9604124), which we take at the phonons' root mean square energy", "program": "dft", "known_error": "In our tests on 11 heavy superconductors it gave 0.4 to 3.4 times the measured transition temperatures, and typically 0.8 times."}, "notes": ["The mesh of phonons stands for a supercell 14 Å wide. The electrons' smearing of 0.4 eV, with which the phonons were calculated, can hide a weak charge-density wave. For the sums over the Fermi surface, the phonons and their coupling were interpolated onto a much denser mesh.", "Our own script gets the gap at 0 K, which is Δ and not 2Δ, from the isotropic transition by Mitrović's fit, the coherence length from that gap, and the penetration depth from λ and the plasma energy, as means over directions for a crystal without defects.", "It's in PBEsol since we don't run r²SCAN's linear response with spin–orbit coupling."], "caution": "Some of these results are doubtful; see the notes after them.", "values": {"electron_phonon_coupling_lambda": 0.41, "lambda_by_the_element_that_moves": {"Y": 0.06, "Ru": 0.12, "Sn": 0.23}, "three_lowest_branches_share_of_lambda_percent": 18, "most_strongly_coupled_share_of_the_zone_that_gives_half_of_lambda_percent": 45, "superconducting_temperature_K": 0.3, "superconducting_temperature_at_other_mu_star_K": {"0.10": 0.67, "0.16": 0.11}, "superconducting_temperature_anisotropic_K": 0.3, "superconducting_temperature_by_mcmillans_formula_K": 0.35, "superconducting_temperature_by_allen_and_dynes_formula_K": 0.35, "superconducting_gap_meV": 0.046, "london_penetration_depth_nm": 150, "coherence_length_nm": 550, "sommerfeld_coefficient_with_phonon_enhancement_mJ_per_K2_per_mol_of_formula_units": 23, "states_of_both_spins_at_fermi_level_per_eV_per_atom": 0.63, "plasma_energy_eV": 1.5, "root_mean_square_fermi_speed_1e6_m_per_s": 0.17, "coupling_weighted_logarithmic_mean_phonon_energy_meV": 13, "coupling_weighted_root_mean_square_phonon_energy_meV": 16, "lambda_times_mean_square_phonon_energy_meV2": 100, "phonon_energy_below_which_half_of_lambda_lies_meV": 13, "highest_phonon_energy_meV": 35}, "structure": {"cell": {"a": 6.865, "c": 9.802}, "sites": [["Y", "2a", 0, 0, 0], ["Ru", "8i", 0.1743, 0.1743, 0.4227], ["Sn", "4c", 0, 0.5, 0], ["Sn", "8i", 0.1743, 0.1743, 0.7063]], "relaxed_in": "r²SCAN", "starting_structure": "a calculated one from the Materials Project"}, "ground_state": {"method": "r²SCAN", "program": "dft", "energy_above_hull_meV_per_atom": 0, "magnetic_order": "none"}, "notes_on_the_results": {"notes": ["The values aren't for the structure given, but for the one to which it relaxes again in PBEsol without spin–orbit coupling, where its volume is 1.7% smaller.", "The anisotropic transition temperature is from equations that let the gap vary over the Fermi surface, and follow the density of states away from the Fermi level. At a quarter of that temperature, the middle 90% of the states at the Fermi level have gaps of 0.041 to 0.052 meV, a spread of 26% of their mean. With a transition under 1 K, that spread is unsure, and isn't among the values.", "With an eighth of the points on the mesh for the Fermi surface, λ comes out within 1%, and the transition within 0.1 K. The full mesh's density of states is within 3% of the converged one. The phonons' own mesh wasn't refined."]}, "run_times": {"this_property": ["PBEsol single point, 2 runs (11 atoms): 8 s (75 k-points) and 32 s (400 k-points) on 4 vCPUs (Intel Xeon).", "PBEsol relaxation (11 atoms, 200 k-points, 5 steps): 32 s on 4 vCPUs (Intel Xeon).", "PBEsol+SOC DFPT electron–phonon coupling with its ground state, Boltzmann resistivity and Eliashberg equations (11 atoms, 4×4×4 k-mesh, 2×2×2 q-mesh, 12×12×12 fine k- and q-mesh): 55 min on 60 vCPUs (Intel Xeon).", "Together these used 55 vCPU-hours."]}}